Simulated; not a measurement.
{"formula": "CaMn2Bi2", "space_group": "P2_1/m", "property": "lattice thermal conductivity", "of": {"temperature_K": 300}, "method": {"name": "the phonons' Boltzmann equation with three-phonon, four-phonon and isotope scattering but none by spins, and wave-like tunnelling between branches, on forces from r²SCAN", "program": "The DFT code, phono3py 4.13 and FourPhonon 1.3, with our own scripts for the force constants", "known_error": "In our test of r²SCAN near 300 K on 44 crystals that are bonded in three dimensions, it lay typically 13% above single crystals' measured values and 50% above polycrystals', and one in ten was off by a factor of 2. None of those was a metal or a magnet, or held hydrogen."}, "notes": ["The crystal is taken as perfectly ordered, and any mixing of its elements on one kind of site, as in a solid solution, would usually lower the conductivity, and greatly if their masses differ widely.", "The conductivity is a mean over directions, for the perfect lattice as it is at 0 K, whether or not that survives to this temperature.", "The force constants were fitted to the forces in 142 randomly displaced supercells, without the long-range forces of Born charges, for which the crystal's gap in r²SCAN is too narrow.", "The forces are those of the antiferromagnetic state that was calculated, at 0 K. Heat that the spins carry is left out, and so is their scattering of phonons. That scattering would lower the lattice's part, above all where the spins are disordered. In our test at 300 K, MnF₂, MnO and MnTe, and NiO and Fe₂O₃ with a U, came out at 0.7 to 1.4 times their measured conductivities, but Cr₂O₃ at 3.4 times.", "The strongest bonds set the cubic forces' share, which says little of a loosely held atom.", "The carriers' medians are weighted by the heat that each mode carries, and that of the free path needn't be the product of the other two. These medians follow whichever modes still carry the heat, so more scattering can raise them.", "Branches are counted from the lowest at each wavevector.", "The phonons' mesh has 945 wavevectors, and a listed mode's share of the heat is that of all its equivalent wavevectors together. The modes nearest Γ also stand for the longer waves that the mesh misses, so their shares, and those of the lowest frequencies, depend on the mesh. The four-phonon rates are sampled at random, so the lifetime and share of a mode that is scattered mostly that way can be far off.", "Tunnelling between branches is in the conductivity, and is left out of the shares of the heat and of the medians.", "An element's sites are numbered in the order in which the structure lists them.", "The heat capacity and the diffusivity too are the vibrations' alone.", "Wavevectors q are in the reciprocal axes of the conventional cell.", "The vibrations are calculated without spin–orbit coupling, which can shift them with such heavy atoms.", "The remaining notes are on the crystal's structure and ground state.", "Without spin–orbit coupling, the gap in r²SCAN of a compound of Pb, Bi or Po can be far wider than the real one, as it is in PbTe and Bi₂Te₃.", "With spin–orbit coupling a gap in r²SCAN is usually too narrow, so it needn't be nearer the real one than the gap without.", "r²SCAN can choose the wrong magnetic order, or give one to a crystal that really has none."], "values": {"conductivity_W_per_m_K": 1.1, "conductivity_by_axis_W_per_m_K": {"a": 1.1, "b": 1.3, "c": 1.0}, "principal_conductivities_W_per_m_K": [1.0, 1.1, 1.3], "isotopically_pure_conductivity_W_per_m_K": 1.1, "conductivity_in_100_nm_grains_W_per_m_K": 0.91, "conductivity_by_axis_within_one_100_nm_grain_W_per_m_K": {"a": 0.81, "b": 1.1, "c": 0.83}, "frequency_below_which_heat_is_carried_in_100_nm_grains_cm-1": {"50%": 35, "90%": 63}, "percent_of_heat_by_the_lowest_three_branches_in_100_nm_grains": 68, "lattice_thermal_diffusivity_mm2_per_s": 0.75, "isochoric_heat_capacity_MJ_per_m3_K": 1.52, "heat_carriers": {"median_free_path_nm": 17, "median_speed_km_per_s": 1.6, "median_lifetime_ps": 9.6, "percent_of_heat_capacity_that_carries_half_the_heat": 1.3}, "frequency_below_which_heat_is_carried_cm-1": {"50%": 31, "90%": 58}, "percent_of_heat_by_frequency_cm-1": {"0 to 20": 26, "20 to 40": 44, "40 to 60": 21, "60 to 80": 3, "80 to 100": 1, "100 to 120": 0, "over 120": 5}, "percent_of_heat_by_branch": {"1": 18, "2": 31, "3": 24, "4": 8, "5": 2, "6": 3, "7 to 30": 14}, "modes_that_carry_the_most_heat": [{"branch": 3, "at": "q = (1/9, 0, 0)", "equivalent_wavevectors": 2, "frequency_cm-1": 15, "speed_km_per_s": 3.1, "lifetime_ps": 64, "percent_of_heat": 3.3}, {"branch": 3, "at": "q = (0, 1/15, 0)", "equivalent_wavevectors": 2, "frequency_cm-1": 16, "speed_km_per_s": 3.1, "lifetime_ps": 41, "percent_of_heat": 2.3}, {"branch": 3, "at": "q = (0, 0, 1/7)", "equivalent_wavevectors": 2, "frequency_cm-1": 18, "speed_km_per_s": 3.1, "lifetime_ps": 31, "percent_of_heat": 2.0}, {"branch": 2, "at": "q = (1/9, 1/15, 0)", "equivalent_wavevectors": 4, "frequency_cm-1": 13, "speed_km_per_s": 2.2, "lifetime_ps": 42, "percent_of_heat": 2.0}, {"branch": 3, "at": "q = (0, 1/15, 1/7)", "equivalent_wavevectors": 4, "frequency_cm-1": 23, "speed_km_per_s": 2.9, "lifetime_ps": 17, "percent_of_heat": 1.5}, {"branch": 3, "at": "q = (1/9, 0, −1/7)", "equivalent_wavevectors": 2, "frequency_cm-1": 22, "speed_km_per_s": 2.9, "lifetime_ps": 25, "percent_of_heat": 1.2}, {"branch": 2, "at": "q = (1/9, 1/15, 1/7)", "equivalent_wavevectors": 4, "frequency_cm-1": 17, "speed_km_per_s": 2.3, "lifetime_ps": 23, "percent_of_heat": 1.2}, {"branch": 2, "at": "q = (0, 1/15, 0)", "equivalent_wavevectors": 2, "frequency_cm-1": 9, "speed_km_per_s": 1.9, "lifetime_ps": 58, "percent_of_heat": 1.1}], "heat_capacity_weighted_anharmonic_linewidth_percent_of_frequency": 2.9, "cubic_forces_at_classical_thermal_displacements_percent_of_harmonic": 24, "four_phonon_percent_of_heat_carrying_phonons_scattering": 18, "tunnelling_percent_of_conductivity": 9}, "structure": {"cell": {"a": 7.609, "b": 4.389, "c": 7.949, "beta": 93.73}, "sites": [["Ca", "2e", 0.0162, 0.25, 0.2475], ["Mn", "2e", 0.4961, 0.25, 0.1825], ["Mn", "2e", 0.6205, 0.25, 0.579], ["Bi", "2e", 0.2603, 0.25, 0.6115], ["Bi", "2e", 0.7373, 0.25, 0.9193]], "relaxed_in": "r²SCAN", "starting_structure": "a calculated one from the Open Quantum Materials Database"}, "ground_state": {"method": "r²SCAN", "program": "dft", "energy_above_hull_meV_per_atom": 33, "magnetic_order": "antiferromagnetic"}, "notes_on_the_results": {"notes": ["The direction of the lowest principal value lies 34° from c.", "The conductivity would be 23% higher without four-phonon scattering, and 3% lower in the relaxation-time approximation.", "Our own correction for the longest sound waves, which phono3py's mesh samples poorly, gives 10% of the conductivity.", "The grains' walls are taken to scatter every phonon. The conductivity in grains includes 0.10 W/(m K) of tunnelling, which was calculated again with the walls' scattering added to the modes' widths. The values by axis within one grain include tunnelling.", "Tunnelling isn't calculated again for the mean values without four-phonon scattering and with one isotope of each element, but is held at 0.10 W/(m K).", "By the fitted force constants, the lowest optical mode at Γ is 37 cm⁻¹, moving the atoms mostly along b, with 77% of its kinetic energy on Bi (75% on Bi2) and 19% on Mn (19% on Mn1); and the lowest mode of the waves that double the cell, at q = (1/2, 0, 0), is 15 cm⁻¹, moving the atoms mostly along b, with 77% of its kinetic energy on Bi (46% on Bi2 and 31% on Bi1) and 15% on Mn. Under 40 cm⁻¹ the fit can be off by tens of cm⁻¹, and can hide a weak instability. A mode can be low because its atoms are heavy, so these shares needn't show which atom is held most loosely.", "A separate calculation of its harmonic spectrum, by frozen waves, found no imaginary mode at its own wavevectors.", "The remaining notes are on the crystal's structure and ground state.", "The crystal lies 33 meV per atom above another structure of this formula, one from the Materials Project in space group P-3m1."]}, "run_times": {"this_property": ["Drawing of randomly displaced supercells: 1 s on 4 vCPUs (AMD EPYC).", "r²SCAN single point, 146 runs (spin-polarised): from 37 s (30 atoms, 3×3×3 k-mesh) to 3.3 min (50 atoms, 36 k-points) on 16 vCPUs, summing to 3.7 h.", "phono3py and FourPhonon, phonon Boltzmann transport with three-phonon scattering and randomly sampled four-phonon processes, after a fit of force constants to given forces (10 atoms, 945 three-phonon q-points): 6.4 min on 16 vCPUs (Intel Xeon).", "Together these used 60 vCPU-hours."]}}